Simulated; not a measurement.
{"formula": "LuCo3B2", "space_group": "P6/mmm", "property": "sound speeds, the Debye temperature, and rough estimates of the thermal conductivity", "method": {"name": "Christoffel's equation for sound, starting from the crystal as relaxed in RPBE", "program": "dft", "run_in": "RPBE", "by_quantity": ["Debye temperature, longitudinal speed of sound, transverse speed of sound: RPBE, from the elastic constants"], "in_general": "The elastic constants, from strained cells in the ground state's own method, give the speeds and the Debye temperature. Cahill's model gives the conductivity of a glass, and Slack's formula a rough one for the crystal, with no scattering calculated and the anharmonicity guessed from Poisson's ratio. In our test on 51 measured crystals, with r²SCAN's elastic constants, Slack's was typically off by a factor of 2.6, either way. The ground state's own program gives the stresses. Our own scripts fit the elastic constants to them, and apply the published formulas."}, "values": {"longitudinal_sound_speed_of_a_polycrystal_in_km/s": 6.23, "shear_sound_speed_of_a_polycrystal_in_km/s": 3.62, "Debye_mean_of_the_sound_speeds_in_km/s": 4.02, "highest_sound_speed_in_any_direction_in_km/s": 6.35, "lowest_sound_speed_in_any_direction_in_km/s": 3.25, "acoustic_impedance_of_a_polycrystal_in_MRayl": 59.2, "Debye_temperature_from_the_elastic_constants_in_K": 539, "least_lattice_thermal_conductivity_at_300_K_by_Cahill's_model_in_W/(m_K)": 1.26, "lattice_thermal_conductivity_at_300_K_by_Slack's_formula_in_W/(m_K)": null}, "structure": {"cell": {"a": 4.985, "c": 3.034}, "sites": [["Lu", "1a", 0, 0, 0], ["Co", "3g", 0.5, 0, 0.5], ["B", "2c", "1/3", "2/3", 0]], "relaxed_in": "RPBE", "starting_structure": "a measured one from the Crystallography Open Database"}, "notes_on_the_results": {"notes": ["Sound, from the elastic constants by the DFT code's RPBE: in a polycrystal 6.23 km/s lengthwise and 3.62 in shear, from a bulk modulus of 203 GPa, a shear modulus of 125 GPa and a density of 9.49 g/cm³. Its acoustic impedance is 59.2 MRayl.", "The three waves' speeds in km/s are 6.26, 3.84 and 3.74 along a; 5.79, 3.74 and 3.74 along c. Over all directions they range from 3.25 to 6.35.", "Debye temperature: 539 K, from a mean speed of 4.02 km/s, which is over the single crystal's directions and weights the slowest waves most.", "Cahill's model gives 1.26 W/(m K) at 300 K for the conductivity that its lattice would have as a glass, which is roughly the least that it could have.", "In RPBE it is a metal, whose electrons carry and scatter heat, so Slack's estimate is left out."]}, "run_times": {"this_calculation": ["RPBE relaxation in a fixed cell for the elastic constants, 4 runs (6 atoms, 4,312 k-points): from 3 s (1 step) to 31 s (3 steps) on 16 vCPUs (AMD EPYC), summing to 67 s."]}}